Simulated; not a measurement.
{"film": "amorphous In–Zn oxide (In:Zn = 2:1)", "defect": "one added Cl", "series": "Added Cl atoms in amorphous In–Zn oxide (In:Zn = 2:1), from site to site", "method": "Plane-wave PAW DFT in our DFT code, at the one k-point (¼, ¼, ¼) and at the film's own fixed lattice. r²SCAN found the structures, with the middle of a smooth cutoff at 330 eV in the searches and then at 540 eV. HSE06, DD-PBE0 and HISS are single points at those structures, at 510 eV. DD-PBE0 has 1/ε∞ = 0.246 of exact exchange, by the film's calculated ε∞, and HISS is a double range-separated hybrid. An even number of electrons was relaxed without spin, and then tested for a lower magnetic state in r²SCAN, but not in the hybrids. \"HSE06, relaxed\" is no single point, but has each structure converged again in HSE06. At each charge DFT relaxed starting structures about the site. Where a first round of those gave a form of the wanted sort, with an even number of electrons, a learned potential proposed more. The lowest form of that sort was taken, which needn't be the lowest in the cell. Where hops were searched, it then settled, step by step, into any lower minimum that it reaches with its charge kept, either over less than 0.2 eV or, if that minimum is no hop away, by a way no higher than its lowest hop. The film wasn't annealed about it. Only the ion Cl⁻ was searched, between the film's atoms or in the place of an O that it pushes out. The first starts lay within about 3.5 Å of the chosen O, and were followed wherever they relaxed to. A formation energy has the Fermi level at the same method's conduction edge, counts Cl from ½Cl₂ at rest, and has Kumagai and Oba's correction for a charge's images. The edges are from a 2×2×2 mesh through Γ. Electrons that spread over more than a quarter of the atoms are the band's, and give no value. Atoms' charges and spins, lengths and harmonic wavenumbers are r²SCAN's, the last with all but the defect's own atoms held. A free energy adds the ideal gases, those atoms' modes and an O₂'s spin states, less the chosen O's three modes for each O of the film that those atoms include or replace, and no other change in the film's vibrations or edges. To see whether the glass itself had relaxed, each of r²SCAN's forms was undone and relaxed, which can miss a gain. A form one hop away wasn't, and may include one. It's the end of a hop that was recorded, and others may end lower. In, Ga and Zn count as bonded to O, F or N within 2.65, 2.35 and 2.5 Å, and to Cl within 0.35 more. Two anions are bonded within 2.1 Å, or 2.3 with Cl. A metal's count of O leaves out an added O₂. Its bond to O is broken or made if it passes that length by 0.15 Å on both sides. Coordinates are in Å from the middle of the defect's anions, or from the O that has most of a lone hole, as are a form's distances to the chosen site and to other forms. The film's change leaves out any atom that is added or taken out, with its bonds.", "film's_making": "The film is modelled by 8 cubic, periodic and stoichiometric cells of 168 atoms, with no surface and no hydrogen of their own. A learned potential cooled each from a melt, at 30 K/ps from 1,900 to 700 K, at no pressure. Most compositions were cooled more slowly, but those like this one then tend to crystallise. r²SCAN relaxed the cells to zero pressure, though a cube keeps a shear stress of about 1 GPa, and aged them: it put a vacancy (neutral, and +2) or a proton at each O, or a hydride beside each metal atom, relaxed, undid that and relaxed again, and kept any form that was over 0.04 eV lower with no O–O or metal–metal bond. A wider search can still find lower ones. A sputtered or ALD film isn't made so, and its structure may differ.", "known_errors": "At 30 sites of ten such defects in three compositions, r²SCAN's search was repeated with up to twice the starts and other random shakes. Of their 55 forms, 51 kept their energy within 0.05 eV. The other four differed by 0.3 to 0.5 eV (20 to 35% of r²SCAN's mean gap), two each way, so a search can miss a lower form. In cells four times as large, relaxed again in r²SCAN at the lower cutoff and with no new search, 55 formation energies moved by 0.13 eV, and 39 levels by 0.12 (root mean squares; both about 9% of that gap). Those of charged added O, of two holes and of two trapped electrons moved by up to 0.5. At the same structures, 16 r²SCAN levels differed in VASP by 0.04 eV, and 47 formation energies by 0.08 (root mean squares; 3 and 6% of that gap).", "lab_check": "No energy or level of this defect in an amorphous film was compared with a measurement, so those and their trends with composition are unchecked. In crystals, the enthalpies of making ZnCl₂, GaCl₃ and InCl₃ from their metals' oxides and Cl₂, with O₂ given off, were compared with measured ones, at 298 K and with r²SCAN's harmonic modes. HSE06's were 0.06 eV off for each Cl (a root mean square; 25% of these small enthalpies), within our bar of 0.2 eV, r²SCAN's 28%, DD-PBE0's 24% and HISS's 9%. HSE06's changes between metals were off by 12% of the measured changes, within our bar of 50%. None has dispersion, which would lower these open crystals, so errors may cancel there. HSE06's gap of amorphous InGaZnO₄ is 21% under measured ones, and DD-PBE0's and HISS's are 8 to 9% over.", "cell": {"atoms": "In48 Zn24 O96", "side_Å": 12.98, "film's_density_g/cm³": 6.48}, "site": "cell 5, site 156, an O that was chosen at random, apart from its cell's others", "cell's_gap_eV": {"r²SCAN": 0.92, "HSE06": 1.98, "DD-PBE0": 2.63, "HISS": 2.87, "HSE06, relaxed": 2.05}, "calculated_static_permittivity_in_the_correction": 14.2, "charges": [{"charge": "−1", "starting_structures": "45", "it_is": "a chloride ion", "its_anions": [{"atom": "Cl", "its_metals_(and_how_many_O_each_has)": "Zn at 2.23 Å (3 O), In at 2.79 Å (5 O)", "Bader_charge_e": -0.68}], "from_the_chosen_site_Å": 2.98, "film's_change": {"furthest_move": "O by 2.38 Å", "move_over_0.5_Å": "4 O, 1 Zn and 1 In", "bonds_broken": "5 In–O and 3 Zn–O", "bonds_made": "5 In–O and 2 Zn–O"}, "atoms_within_3.5_Å_xyz": "Cl 0.00 0.00 0.00; Zn -0.58 2.10 -0.47; In 2.48 -0.63 -1.13; O -1.67 -1.75 -1.72; In -0.37 -2.43 1.96; O 3.06 0.72 0.34; O -1.12 -0.58 2.92; In 0.16 -2.93 -1.36; O 2.10 -2.54 -0.05; O 1.47 -1.52 2.54; O -1.42 2.73 1.20; In -2.33 1.00 2.26; O 1.02 3.07 -1.08; O -3.36 0.74 0.41; O 2.03 0.79 -2.73", "its_own_atoms'_wavenumbers_cm⁻¹": [269, 160, 129], "formation_energy_eV": {"r²SCAN": -0.52, "HSE06": -0.4, "DD-PBE0": -0.7, "HISS": -1.21, "HSE06, relaxed": -0.45}, "of_which_the_images'_correction_in_r²SCAN_eV": 0.08, "to_add_for_a_free_energy_eV": {"against": "1 bar of Cl₂"}}], "notes": ["At charge −1, this is the form into which it settled while its hops were searched, 0.03 eV under the first search's lowest in r²SCAN."], "note_on_the_runs": "A run of rough relaxations has up to four, with the time of all and the steps of the longest.", "run_times": ["rough r²SCAN relaxations of a search, in our DFT code, 17 runs (168 to 169 atoms): 60 to 1,782 s each on 4 vCPUs (AMD EPYC, Intel Xeon).", "relaxations with a learned potential, and not DFT (169 atoms): 7 s on one shared H100.", "r²SCAN relaxation and single point, in our DFT code, 5 runs (168 to 169 atoms): 171 to 371 s each on 8 vCPUs (AMD EPYC, AMD EPYC 9755, Intel Xeon).", "single points in HSE06, DD-PBE0, HISS, with the search for lower states, in our DFT code, 2 runs (169 atoms): 42 to 51 s each on one H100.", "HSE06 relaxation and single point, in our DFT code, 2 runs (169 atoms): 22 to 23 s each on one H100.", "r²SCAN force constants by finite differences, in our DFT code, 3 runs (168 to 169 atoms): 163 to 469 s each on 8 vCPUs (AMD EPYC, AMD EPYC 9755, Intel Xeon).", "the molecule Cl₂ in each method, with its modes, in our DFT code (2 atoms): 154 s on 8 vCPUs (AMD EPYC 9755).", "single points in HSE06, DD-PBE0, HISS, with the search for lower states, in our DFT code (168 atoms): 37 s on one H200.", "HSE06 relaxation and single point, in our DFT code (168 atoms): 25 s on one H200.", "single points in r²SCAN, HSE06, DD-PBE0, HISS, with the search for lower states, in our DFT code (168 atoms): 121 s on one H200.", "single points in HSE06, with the search for lower states, in our DFT code (168 atoms): 36 s on one H200."]}